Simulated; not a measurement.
{"formula": "Cu2SnO3", "space_group": "Imm2", "property": "Seebeck coefficient against doping and temperature", "of": {"carriers": "electrons"}, "method": {"name": "Boltzmann equation at a constant relaxation time, on r²SCAN's bands with spin–orbit coupling", "program": "The DFT code and BoltzTraP2 26.3.1", "known_error": "In our tests on six undoped semimetals at 300 K, it had the wrong sign in four, and missed the measured coefficients by 9 to 177 μV/K. In later tests with the DFT code on ScAs and WSi₂, whose bands overlap by over 1 eV, it had the right signs, and missed their small coefficients by up to 7 μV/K. Our only test on a doped crystal whose bands overlap by over 0.1 eV in r²SCAN was Cu₃SbSe₄, which is really a semiconductor, and there it missed measured coefficients by up to 340 μV/K."}, "notes": ["BoltzTraP2 interpolated the bands from 552 k-points that symmetry leaves distinct, and misses further points near the edges by about 1 meV.", "Each mass is that of one parabolic band with as many electrons and the same conductivity or Seebeck coefficient. Those are of the electrons alone, and count the undoped crystal's own among them.", "The values without an axis are for grains of all orientations side by side.", "While one sign of carrier conducts, the coefficient depends on how the relaxation time changes with energy, and not on its length. The second set of values has scattering in proportion to the density of states, which in doped crystals missed measurements by more, nearly always falling short, and sometimes had the wrong sign. Among undoped semimetals it had the measured sign in CoSi, NbP, NbAs, TaAs and ScAs, but on r²SCAN's bands not in Fe₂VAl.", "Doping only moves the Fermi level in the static crystal's bands, which is crude at 10²¹ per cm³. Phonon drag and polarons are left out, and whether the crystal can be so doped or so heated isn't calculated.", "The remaining notes are on the crystal's structure and ground state.", "r²SCAN puts Cu's and Ag's filled d levels too high, so such a compound's gap is typically 0.8 to 1.5 eV too narrow, and can close."], "caution": "Some of these results are doubtful; see the notes after them.", "values": {"net_doping_per_cm3": [1e+18, 1e+19, 1e+20, 1e+21], "seebeck_coefficient_microvolt_per_K": {"300 K": [-14, -14, -20, -53], "600 K": [-15, -16, -22, -65], "900 K": [-26, -26, -31, -65]}, "seebeck_coefficient_with_scattering_by_density_of_states_microvolt_per_K": {"300 K": [15, 14, 6, -73], "600 K": [-30, -31, -37, -84], "900 K": [-67, -68, -71, -94]}, "seebeck_coefficient_by_axis_microvolt_per_K": {"a": {"300 K": [-18, -19, -25, -56], "600 K": [-19, -20, -26, -70], "900 K": [-29, -29, -34, -72]}, "b": {"300 K": [42, 42, 37, -38], "600 K": [34, 34, 29, -24], "900 K": [23, 22, 19, -13]}, "c": {"300 K": [-55, -55, -57, -57], "600 K": [-51, -52, -57, -80], "900 K": [-57, -57, -61, -85]}}, "conductivity_over_relaxation_time_1e18_per_ohm_m_s": {"300 K": [15, 15, 15, 21], "600 K": [20, 20, 20, 25], "900 K": [26, 26, 26, 31]}, "conductivity_over_relaxation_time_by_axis_1e18_per_ohm_m_s": {"a": {"300 K": [18, 18, 18, 26], "600 K": [25, 25, 25, 32], "900 K": [33, 33, 34, 40]}, "b": {"300 K": [12, 12, 11, 11], "600 K": [16, 16, 16, 16], "900 K": [19, 19, 19, 19]}, "c": {"300 K": [14, 14, 15, 25], "600 K": [19, 19, 20, 28], "900 K": [26, 26, 27, 34]}}, "undoped_seebeck_coefficient_microvolt_per_K": {"300 K": -14, "600 K": -15, "900 K": -26}, "undoped_seebeck_coefficient_with_scattering_by_density_of_states_microvolt_per_K": {"300 K": 15, "600 K": -30, "900 K": -67}, "undoped_seebeck_coefficient_by_axis_microvolt_per_K": {"a": {"300 K": -18, "600 K": -19, "900 K": -29}, "b": {"300 K": 42, "600 K": 34, "900 K": 23}, "c": {"300 K": -55, "600 K": -51, "900 K": -57}}, "undoped_conductivity_over_relaxation_time_1e18_per_ohm_m_s": {"300 K": 15, "600 K": 20, "900 K": 26}, "undoped_conductivity_over_relaxation_time_by_axis_1e18_per_ohm_m_s": {"a": {"300 K": 18, "600 K": 25, "900 K": 33}, "b": {"300 K": 12, "600 K": 16, "900 K": 19}, "c": {"300 K": 14, "600 K": 19, "900 K": 26}}, "undoped_carriers_of_each_sign_per_cm3": {"300 K": 3.6e+20, "600 K": 5.5e+20, "900 K": 8e+20}, "fermi_level_above_the_conduction_band_bottom_eV": {"300 K": [0.07, 0.07, 0.08, 0.13], "600 K": [0.07, 0.07, 0.07, 0.14], "900 K": [0.07, 0.07, 0.08, 0.14]}, "conductivity_mass_in_electron_masses": {"300 K": [1.3, 1.3, 1.3, 1.6], "600 K": [1.5, 1.5, 1.5, 1.6], "900 K": [1.6, 1.6, 1.6, 1.6]}, "seebeck_mass_in_electron_masses": {"300 K": [2.4, 2.4, 2.5, 2.9], "600 K": [2.5, 2.5, 2.5, 2.5], "900 K": [2.3, 2.3, 2.3, 2.2]}, "highest_power_factor_over_relaxation_time_1e10_W_per_m_K2_s": {"300 K": 5.8, "600 K": 11, "900 K": 13}, "doping_at_that_power_factor_per_cm3": {"300 K": 1e+21, "600 K": 1e+21, "900 K": 1e+21}, "seebeck_coefficient_at_that_power_factor_microvolt_per_K": {"300 K": -53, "600 K": -65, "900 K": -65}, "overlap_of_these_bands_eV": 0.15}, "structure": {"cell": {"a": 3.398, "b": 11.093, "c": 4.128}, "sites": [["Cu", "4d", 0, 0.2908, 0], ["Sn", "2a", 0, 0, 0.0141], ["O", "2b", 0, 0.5, 0.2587], ["O", "4d", 0, 0.1489, 0.2837]], "relaxed_in": "r²SCAN", "starting_structure": "a guess, made by putting other elements into a known structure and scaling its cell"}, "ground_state": {"method": "r²SCAN", "program": "dft", "energy_above_hull_meV_per_atom": 345, "magnetic_order": "none"}, "notes_on_the_results": {"notes": ["The undoped crystal's own electrons and holes change the coefficient by 10 μV/K or more up to 10²¹ per cm³ at 300 K, up to 10²¹ at 600 K and up to 10²¹ at 900 K, and the second set's often at heavier doping and lower temperature too. Those values hang on the overlap, and on giving electrons and holes the same relaxation time. r²SCAN can close a real gap. HSE06 gives these bands no gap.", "The bands have an overlap of 0.15 eV, against an overlap of 0.17 eV without spin–orbit coupling. A narrow gap or an overlap can change much with the method, and these results with it.", "Within 0.3 eV of their bottom, the conduction bands have minima at a point near k = (0.01, 0.03, 0.22) (2 valleys). Here k is in the reciprocal axes of the conventional cell. Valleys with a barrier of under 15 meV between them count as one.", "If the real crystal has a gap, even HSE06 may leave it too narrow or closed, since the structure was relaxed without one, which can move the bonds that set it.", "The undoped values hang on the overlap, and the coefficient above all on the assumption that electrons and holes have the same relaxation time. At 300 K the two sets disagree even in its sign, so the bands alone don't settle it.", "The highest power factor is sought among the dopings of 10¹⁷ to 10²¹ per cm³ that give the coefficient the carriers' own sign, and leave the Fermi level within 0.5 eV of the overlap. At 300, 600 and 900 K it is still rising at one of those limits. At 300, 600 and 900 K its coefficient is under 100 μV/K in size, so the carriers' own conduction of heat would leave a poor thermoelectric.", "The remaining notes are on the crystal's structure and ground state.", "The crystal's relaxation moved far from the starting structure.", "Another structure of this formula, one built by analogy in space group P6_322, lies 225 meV per atom below the crystal."]}, "run_times": {"this_property": ["r²SCAN+SOC single point with band energies, 4 runs (6 atoms, 720 k-points): from 19 s (bands at 93 k-points) to 25 s (bands at 256 k-points) on 16 vCPUs (AMD EPYC), summing to 87 s.", "BoltzTraP2, band interpolation and Boltzmann transport (6 atoms, 12 bands, 552 irreducible k-points): 35 s on 4 vCPUs (AMD EPYC).", "BoltzTraP2, band interpolation and search for valleys (6 atoms, 12 bands, 552 irreducible k-points): 32 s on 4 vCPUs (AMD EPYC).", "Together these used 28 vCPU-minutes."]}}